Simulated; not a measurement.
{"title": "On β-ZrF₄(100) with one added ZrF₄ unit, one Zr atom takes 3 Br in exchange for the surface's halide", "sort": "ligand exchange", "process": "A model of a step in thermal atomic layer etching. Materials and reagents are varied systematically, so this pair needn't be a known or workable etch.", "surface": "β-ZrF₄(100) with one added ZrF₄ unit. The reacting atom is the added Zr. As prepared it has 6 F as neighbours, of which 2 F are terminal. But the starting surface here is a rebuilt form that a search found, 0.06 eV below the prepared one in r²SCAN+rVV10, in which the Zr atom has 6 F as neighbours.", "notation": "Each energy is that of its equation's right side less the left, so it's negative where energy is released. What isn't in square brackets is a gas.", "series": [{"series": "On fluorides and fluorinated surfaces, a metal atom takes 3 Br in exchange for the surface's halide", "what_changes": "the surface", "here": "β-ZrF₄(100) with one added ZrF₄ unit"}, {"series": "On surfaces of ZrF₄, a metal atom takes 3 Br in exchange for the surface's halide", "what_changes": "the face or the site", "here": "β-ZrF₄(100) with one added ZrF₄ unit"}, {"series": "On β-ZrF₄(100) with one added ZrF₄ unit, one Zr atom takes 3 of an anionic ligand in exchange for the surface's halide", "what_changes": "the ligand", "here": "Br"}, {"series": "On β-ZrF₄(100) with one added ZrF₄ unit, one Zr atom takes one Br after another", "what_changes": "their number", "here": 3}], "method": {"slab": "The slab was cut from the crystal, at r²SCAN+rVV10's lattice, as a stoichiometric and nonpolar one whose ending the learned potential PET-MAD chose. Both its sides were relaxed in r²SCAN+rVV10 before its lowest atoms were held. One formula unit was then put on top, in the lowest place that the potential found, as a model of a rough surface. A search with that potential then led to a lower form of its top, which DFT confirmed and relaxed. For this record DFT relaxed all but the 54 held atoms of the slab's 165 (Zr₃₃F₁₃₂), in a periodic cell of 12.59 by 12.59 Å at 75° (1.54 nm²) that is 35 Å high.", "dft": "Plane-wave PAW DFT in our DFT code, with a cutoff of 570 eV (around which the plane waves fade out), the Γ point alone, Gaussian smearing of 0.02 eV and a dipole correction. Each gas is one molecule in a box, at the same cutoff. Structures were converged on r²SCAN+rVV10's own forces, to 0.03 eV/Å unless a doubt says otherwise, by our optimiser, in which a learned potential only chooses the next point. Each energy is then a single point with a search for lower electronic states, magnetic ones included. The values in HSE06-D3(BJ), rev-vdW-DF2, RPBE and ωB97M-V are such single points on r²SCAN+rVV10's structures, and not those methods' own minima or saddles. RPBE has no dispersion term, so can put a state that dispersion binds, as it does a large adsorbed molecule, far too high.", "search": "Each changed surface was searched with the potential PET-MAD-S 1.6, learned from r²SCAN without spin, with D3(BJ) added, in 432 to 480 relaxations from random starts, short hot dynamics, ligands placed anew and hops of anions. Only forms in which every ligand is whole and bonded to the reacting atom, and no other metal atom has moved by over 1.6 Å, were counted. Those counts include a deeper search, from new starts and with more moves of anions, for the surface with 2 Br on its Zr atom and 2 F fewer, the surface with 3 Br on its Zr atom and 3 F fewer and the surface without its Zr atom and 4 F. The vacancy was also searched without the limit on moves, which gained 0.1 eV at most. More starts were then made from these states' forms and their relatives' (with other ligands, or more or fewer, on this slab or a like one), and most were first relaxed and ranked with a second learned potential. Such a start led DFT to the given form of [the starting surface] and [the surface with 2 Br on its Zr atom and 2 F fewer]. This record's counts and times leave out that ranking, and the starts that weren't kept. Molecules' shapes and spins were searched with the learned potential OrbMol-v2. DFT relaxed the lowest one or few of each, and its own lowest is given. A lower form may exist.", "crystal": "The bulk crystal is ZrF₄ in the space group C2/c, relaxed in r²SCAN+rVV10, with a 3×3×4 mesh of k-points."}, "known_errors": ["This sort missed our check against the temperatures at which chlorosilanes and TiCl₄ begin to etch fluoride powders, which tests only an order. Over 17 cases, the energy of an atom's whole removal from one flat face in r²SCAN+rVV10 put 28 of 38 like pairs (74%) in the measured order, where the mark was 75% and chance gives 50%. Those cases rest on seven slabs, and no other ligand or sort of surface was tested.", "A search with twice the effort and another seed led DFT to a form of one of the changed surfaces over 0.1 eV lower in 11 of 46 repeated cases (by up to 1.33 eV). Those repeats were made without any deeper search. On halides, slabs with 1.5 to 2.1 times the atoms changed 12 cases' energies by 0.076 eV on average (2.1% of their mean size), and by at most 0.22. VASP, on the same structures and where it found the same total moments, changed 26 cases' energies by 0.035 eV on average (1.3% of their mean size), and by at most 0.18. A finer k-mesh changed 24 cases' energies by 0.007 eV on average (0.2% of their mean size), and by at most 0.08.", "With two or more ligands on the atom, one search alone can miss a far lower form. ", "Molecules and crystals passed our check of the changes between like cases, against measured or tabulated enthalpies, which include the vibrations that these energies lack. r²SCAN+rVV10's mean errors, with their shares of the enthalpies' mean size, were 0.17 eV (5%) for 19 sublimations of halides, 0.10 eV (9%) for 13 gaseous dimers and adducts, 0.31 eV (33%) for 9 gas reactions that each exchange two to four F for Cl (half of it from InF₃ alone) and 0.33 eV (35%) for 4 reactions that form gaseous acetylacetonates. In the first two groups its values mostly lie above the enthalpies. On r²SCAN+rVV10's structures the four shares were 4, 8, 50 and 52% in HSE06-D3(BJ); 11, 10, 39 and 46% in rev-vdW-DF2; 43, 42, 41 and 53% in RPBE; 4, 5, 35 and 24% in ωB97M-V.", "Energies are electronic ones, extrapolated to no smearing, with no zero-point, thermal or entropy terms and no spin–orbit coupling. They hold for this slab and coverage, and the slab's size wasn't varied for this case.", "These are differences between minima. No barrier was calculated, nor any decomposition of the ligands, and each gas is the one written molecule, though some would condense or form larger ones."], "values": [{"quantity": "energy to take up the last ligand from its acid", "definition": "[the surface with 2 Br on its Zr atom and 2 F fewer] + HBr → [the surface with 3 Br on its Zr atom and 3 F fewer] + HF", "eV": {"r²SCAN+rVV10": 0.37, "HSE06-D3(BJ)": 0.07, "rev-vdW-DF2": 0.24, "RPBE": -0.06, "ωB97M-V": 0.4}, "agreement": "The 4 methods with dispersion agree on the sign, and span 0.33 eV, or 89% of r²SCAN+rVV10's value. RPBE, without dispersion, has the opposite sign to r²SCAN+rVV10."}, {"quantity": "energy for the atom to leave with its ligands", "definition": "[the surface with 3 Br on its Zr atom and 3 F fewer] → [the surface without its Zr atom and 4 F] + ZrFBr₃", "eV": {"r²SCAN+rVV10": 1.77, "HSE06-D3(BJ)": 1.59, "rev-vdW-DF2": 1.16, "RPBE": -0.61, "ωB97M-V": 1.82}, "agreement": "The 4 methods with dispersion agree on the sign, and span 0.66 eV, or 37% of r²SCAN+rVV10's value. RPBE, without dispersion, has the opposite sign to r²SCAN+rVV10."}, {"quantity": "energy for the atom to leave as its plain halide", "definition": "[the starting surface] → [the surface without its Zr atom and 4 F] + ZrF₄", "eV": {"r²SCAN+rVV10": 2.1, "HSE06-D3(BJ)": 1.54, "rev-vdW-DF2": 1.21, "RPBE": -0.87, "ωB97M-V": 2.12}, "agreement": "The 4 methods with dispersion agree on the sign, and span 0.91 eV, or 43% of r²SCAN+rVV10's value. RPBE, without dispersion, has the opposite sign to r²SCAN+rVV10."}, {"quantity": "energy of the whole removal from this site", "definition": "[the starting surface] + 3 HBr → [the surface without its Zr atom and 4 F] + ZrFBr₃ + 3 HF", "eV": {"r²SCAN+rVV10": 2.63, "HSE06-D3(BJ)": 1.87, "rev-vdW-DF2": 1.87, "RPBE": -0.17, "ωB97M-V": 2.76}, "agreement": "The 4 methods with dispersion agree on the sign, and span 0.89 eV, or 34% of r²SCAN+rVV10's value. RPBE, without dispersion, has the opposite sign to r²SCAN+rVV10."}, {"quantity": "energy of the whole removal from the bulk crystal", "definition": "[one Zr atom's share of the bulk crystal] + 3 HBr → ZrFBr₃ + 3 HF", "eV": {"r²SCAN+rVV10": 3.12, "HSE06-D3(BJ)": 2.62, "rev-vdW-DF2": 2.55, "RPBE": 1.08, "ωB97M-V": 3.26}, "agreement": "The 4 methods with dispersion agree on the sign, and span 0.71 eV, or 23% of r²SCAN+rVV10's value. RPBE, without dispersion, has the same sign as r²SCAN+rVV10."}, {"quantity": "energy to take up the last ligand from another reagent", "definition": "[the surface with 2 Br on its Zr atom and 2 F fewer] + SiBr₄ → [the surface with 3 Br on its Zr atom and 3 F fewer] + SiFBr₃", "eV": {"r²SCAN+rVV10": -0.18, "HSE06-D3(BJ)": -0.34, "rev-vdW-DF2": -0.24, "RPBE": -0.52, "ωB97M-V": -0.14}, "agreement": "The 4 methods with dispersion agree on the sign, and span 0.20 eV, or 111% of r²SCAN+rVV10's value. RPBE, without dispersion, has the same sign as r²SCAN+rVV10."}, {"quantity": "energy of the whole removal from this site by that reagent", "definition": "[the starting surface] + 3 SiBr₄ → [the surface without its Zr atom and 4 F] + ZrFBr₃ + 3 SiFBr₃", "eV": {"r²SCAN+rVV10": 0.98, "HSE06-D3(BJ)": 0.66, "rev-vdW-DF2": 0.43, "RPBE": -1.54, "ωB97M-V": 1.15}, "agreement": "The 4 methods with dispersion agree on the sign, and span 0.72 eV, or 73% of r²SCAN+rVV10's value. RPBE, without dispersion, has the opposite sign to r²SCAN+rVV10."}], "notes": ["HSE06-D3(BJ), rev-vdW-DF2 and above all RPBE put the prepared surface below the rebuilt one, which shifts their values wherever only one side is rebuilt.", "With 2 Br, 1 of the surface's own F has gone to a new site, and that state's energy includes this, on which the methods can differ much.", "In the search for the surface with 3 Br on its Zr atom and 3 F fewer, the learned potential met a form 0.24 eV below its own lowest, in which a ligand broke up or bonded to another atom than a metal's, and which DFT didn't calculate. That form was passed over, so the state may be metastable."], "states": {"about": "All of these are r²SCAN+rVV10's, unless a key names another method. An atom's number is its place in the cell, and a bonded neighbour is any atom within about 1.3 times the sum of the covalent radii. A slab's gap and edges are those of the whole thin slab at its k-points, surface states and underside included, so they aren't the material's own. Where a molecule has no bound empty level, its LUMO is a state of its box. The dipole is the whole cell's, and is positive where its positive end is on top. Numbers differ from state to state. Positions are those of the reacting atom, its ligands and their bonded neighbours, or of the atoms around a vacancy, with the vacuum along +z.", "each": [{"state": "the starting surface", "formula": "Zr₃₃F₁₃₂", "other_starts_relaxed_by_dft_lie_higher_by_eV": [0.06], "bonded_neighbours_Å": {"Zr161": "F164 1.88, F146 2.00, F165 2.04, F162 2.07, F141 2.07, F163 2.08"}, "bonds_that_tie_it_to_the_surface_Å": {"Zr161": [2.0, 2.04, 2.07, 2.07, 2.08]}, "bader_charges_e": {"Zr161": 2.88}, "gap_eV": {"r²SCAN+rVV10": 5.35, "HSE06-D3(BJ)": 6.89}, "band_edges_from_the_vacuum_eV": {"r²SCAN+rVV10": {"highest_filled": -10.2, "lowest_empty": -4.84}, "HSE06-D3(BJ)": {"highest_filled": -11.37, "lowest_empty": -4.48}}, "dipole_e_Å": 0.36, "positions_Å": "F141 9.02 8.54 17.37; F146 10.94 7.50 18.76; Zr161 9.47 8.69 19.39; F162 7.69 9.72 19.18; F163 10.50 10.39 18.79; F164 9.75 8.88 21.24; F165 8.31 7.00 19.41"}, {"state": "the surface with 2 Br on its Zr atom and 2 F fewer", "formula": "Zr₃₃Br₂F₁₃₀", "other_starts_relaxed_by_dft_lie_higher_by_eV": [0.07, 0.12, 0.12, 0.33], "bonded_neighbours_Å": {"Zr160": "F162 1.97, F163 2.04, F146 2.04, F141 2.10, Br164 2.48, Br165 2.77"}, "bonds_that_tie_it_to_the_surface_Å": {"Zr160": [1.97, 2.04, 2.04, 2.1]}, "ligands'_bonds_to_metal_atoms_Å": ["Br: Br164–Zr160 2.48", "Br: Br165–Zr26 2.81, Br165–Zr160 2.77"], "rise_from_its_starting_place_Å": 0.19, "bader_charges_e": {"Zr160": 2.67, "Br164": -0.53, "Br165": -0.57, "sum over the ligands": -1.11}, "gap_eV": {"r²SCAN+rVV10": 3.69, "HSE06-D3(BJ)": 4.62}, "dipole_e_Å": 0.35}, {"state": "the surface with 3 Br on its Zr atom and 3 F fewer", "formula": "Zr₃₃Br₃F₁₂₉", "other_starts_relaxed_by_dft_lie_higher_by_eV": [0.15, 0.15, 0.16], "bonded_neighbours_Å": {"Zr160": "F162 2.06, F145 2.08, F161 2.20, Br165 2.47, Br164 2.49, Br163 2.77"}, "bonds_that_tie_it_to_the_surface_Å": {"Zr160": [2.06, 2.08, 2.2]}, "ligands'_bonds_to_metal_atoms_Å": ["Br: Br163–Zr23 2.71, Br163–Zr160 2.77", "Br: Br164–Zr160 2.49", "Br: Br165–Zr160 2.47"], "rise_from_its_starting_place_Å": 0.61, "bader_charges_e": {"Zr160": 2.52, "Br163": -0.58, "Br164": -0.54, "Br165": -0.51, "sum over the ligands": -1.62}, "gap_eV": {"r²SCAN+rVV10": 2.59, "HSE06-D3(BJ)": 3.47}, "band_edges_from_the_vacuum_eV": {"r²SCAN+rVV10": {"highest_filled": -7.8, "lowest_empty": -5.21}, "HSE06-D3(BJ)": {"highest_filled": -8.32, "lowest_empty": -4.85}}, "dipole_e_Å": 0.06, "positions_Å": "Zr23 11.22 11.23 16.98; F145 10.51 7.79 18.31; Zr160 9.48 8.45 19.99; F161 8.08 9.44 18.61; F162 8.21 6.93 19.45; Br163 10.98 10.75 19.64; Br164 8.17 9.55 21.81; Br165 10.95 7.09 21.45"}, {"state": "HBr", "formula": "HBr", "bonded_neighbours_Å": {"H1": "Br2 1.42"}, "bader_charges_e": {"H1": 0.13, "Br2": -0.13}}, {"state": "HF", "formula": "HF", "bonded_neighbours_Å": {"H1": "F2 0.92"}, "bader_charges_e": {"H1": 0.72, "F2": -0.72}}, {"state": "the surface without its Zr atom and 4 F", "formula": "Zr₃₂F₁₂₈", "other_starts_relaxed_by_dft_lie_higher_by_eV": [0.28], "bonded_neighbours_Å": {"F141": "Zr21 1.88", "F160": "Zr23 1.87", "Zr21": "F141 1.88, F142 1.91, F114 2.12, F111 2.14, F127 2.17, F110 2.21, F128 2.25", "Zr30": "F147 1.87, F128 2.02, F117 2.04, F134 2.04, F139 2.05, F109 2.12", "Zr26": "F148 1.87, F118 2.07, F122 2.08, F120 2.08, F125 2.10, F126 2.15, F121 2.20", "Zr22": "8 F at 2.07 to 2.14"}, "gap_eV": {"r²SCAN+rVV10": 5.56, "HSE06-D3(BJ)": 7.06}, "dipole_e_Å": 0.02, "positions_Å": "Zr21 5.99 9.62 17.95; Zr22 8.85 8.41 15.14; Zr26 12.36 7.21 17.04; Zr30 7.30 5.73 17.91; F141 6.92 10.15 19.50; F160 11.33 11.30 18.92"}, {"state": "ZrFBr₃", "formula": "ZrBr₃F", "bonded_neighbours_Å": {"Zr1": "F2 1.88, Br5 2.48, Br3 2.48, Br4 2.48"}, "bader_charges_e": {"Zr1": 2.34, "F2": -0.66, "Br3": -0.56, "Br4": -0.56, "Br5": -0.56}, "homo_lumo_gap_eV": {"r²SCAN+rVV10": 4.68, "HSE06-D3(BJ)": 5.45}, "positions_Å": "Zr1 7.81 7.92 7.97; F2 7.53 6.28 8.84; Br3 7.82 9.73 9.67; Br4 5.98 8.29 6.34; Br5 9.99 7.84 6.80"}, {"state": "ZrF₄", "formula": "ZrF₄", "bonded_neighbours_Å": {"Zr1": "F5 1.90, F3 1.90, F2 1.90, F4 1.90"}, "bader_charges_e": {"Zr1": 2.75, "F5": -0.69}}, {"state": "SiBr₄", "formula": "SiBr₄", "bonded_neighbours_Å": {"Si1": "Br4 2.19, Br3 2.19, Br5 2.19, Br2 2.19"}, "bader_charges_e": {"Si1": 2.72, "Br5": -0.68}}, {"state": "SiFBr₃", "formula": "SiBr₃F", "bonded_neighbours_Å": {"Si1": "F2 1.58, Br3 2.18, Br4 2.18, Br5 2.18"}, "bader_charges_e": {"Si1": 2.94, "F2": -0.86, "Br5": -0.69}}]}, "run_times": ["r²SCAN+rVV10 relaxation in our DFT code, with the learned potential PET-MAD choosing the steps, 15 runs (160 to 165 atoms): 61 to 578 s each on 16 vCPUs (AMD EPYC, AMD EPYC 9755, Intel Xeon).", "r²SCAN+rVV10 single point in our DFT code, with a search for lower electronic states, 15 runs (160 to 165 atoms): 142 to 527 s each on 16 vCPUs (AMD EPYC, AMD EPYC 9755, Intel Xeon).", "search for low forms with the learned potential PET-MAD and D3(BJ), 9 runs (160 to 165 atoms): 1,625 to 4,687 s each on 16 vCPUs (AMD EPYC, Intel Xeon).", "search for low forms with the learned potential PET-MAD and D3(BJ) (165 atoms): 3,458 s on 32 vCPUs (AMD EPYC).", "rev-vdW-DF2 single point in our DFT code, with a search for lower electronic states, 5 runs (160 to 165 atoms): 96 to 297 s each on 16 vCPUs (AMD EPYC, AMD EPYC 9755, Intel Xeon).", "RPBE single point in our DFT code, with a search for lower electronic states, 5 runs (160 to 165 atoms): 73 to 146 s each on 16 vCPUs (AMD EPYC, AMD EPYC 9755).", "HSE06-D3(BJ) single point in our DFT code, with a search for lower electronic states, 3 runs (165 atoms): 23 to 24 s each on one H100.", "ωB97M-V single point in our DFT code, with a search for lower electronic states, 3 runs (165 atoms): 69 to 79 s each on one H100.", "search for a molecule's low forms with the learned potential OrbMol-v2, 6 runs (2 to 5 atoms): 9 to 16 s each on 8 vCPUs (AMD EPYC, Intel Xeon).", "r²SCAN+rVV10 relaxation of a molecule in our DFT code, with the learned potential OrbMol-v2 choosing the steps, 6 runs (2 to 5 atoms): 12 to 43 s each on 16 vCPUs (AMD EPYC, Intel Xeon).", "r²SCAN+rVV10 single point of a molecule in our DFT code, with a search for lower electronic states, 6 runs (2 to 5 atoms): 32 to 74 s each on 8 vCPUs (AMD EPYC, Intel Xeon).", "rev-vdW-DF2 single point of a molecule in our DFT code, with a search for lower electronic states, 6 runs (2 to 5 atoms): 18 to 37 s each on 8 vCPUs (AMD EPYC, Intel Xeon).", "RPBE single point of a molecule in our DFT code, with a search for lower electronic states, 6 runs (2 to 5 atoms): 9 to 19 s each on 8 vCPUs (AMD EPYC, Intel Xeon).", "HSE06-D3(BJ) single point of a molecule in our DFT code, with a search for lower electronic states, 2 runs (2 atoms): 19 to 21 s each on 8 vCPUs (AMD EPYC).", "ωB97M-V single point of a molecule in our DFT code, with a search for lower electronic states, 2 runs (2 atoms): 59 to 66 s each on 8 vCPUs (AMD EPYC).", "HSE06-D3(BJ) single point in our DFT code, with a search for lower electronic states, 2 runs (160 atoms): 21 to 22 s each on one H200.", "ωB97M-V single point in our DFT code, with a search for lower electronic states, 2 runs (160 atoms): 59 to 61 s each on one H200.", "HSE06-D3(BJ) single point of a molecule in our DFT code, with a search for lower electronic states (5 atoms): 46 s on 16 vCPUs (Intel Xeon).", "ωB97M-V single point of a molecule in our DFT code, with a search for lower electronic states (5 atoms): 55 s on 16 vCPUs (AMD EPYC).", "HSE06-D3(BJ) single point of a molecule in our DFT code, with a search for lower electronic states, 3 runs (5 atoms): 11 to 12 s each on one H200.", "ωB97M-V single point of a molecule in our DFT code, with a search for lower electronic states, 2 runs (5 atoms): 14 to 17 s each on one H200.", "ωB97M-V single point of a molecule in our DFT code, with a search for lower electronic states (5 atoms): 17 s on one H100.", "r²SCAN+rVV10 single point of the bulk crystal in our DFT code, with a search for lower electronic states (30 atoms): 18 s on 16 vCPUs (AMD EPYC).", "rev-vdW-DF2 single point of the bulk crystal in our DFT code, with a search for lower electronic states (30 atoms): 11 s on 16 vCPUs (AMD EPYC).", "RPBE single point of the bulk crystal in our DFT code, with a search for lower electronic states (30 atoms): 10 s on 16 vCPUs (AMD EPYC).", "HSE06-D3(BJ) single point of the bulk crystal in our DFT code, with a search for lower electronic states (30 atoms): 23 s on one H200.", "ωB97M-V single point of the bulk crystal in our DFT code, with a search for lower electronic states (30 atoms): 36 s on one H200."]}